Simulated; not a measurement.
{"formula": "Na2CaS3", "space_group": "P-1", "property": "Bader charges", "method": {"name": "r²SCAN, with Bader's analysis of the density", "program": "our DFT code", "known_error": "In our tests on over 100 crystals, our DFT code's and VASP's mean charges of an element differed by 0.01 e in the median, and by about 0.3 e at most, in perchlorates, where our DFT code's match a calculation with all the electrons."}, "notes": ["Sites are numbered by element in the order of the structure's list, and are given only where an element's atoms differ by 0.05 e or more.", "A Bader charge is not an oxidation state: in a salt it's usually smaller, and in an alloy it also counts how the atoms share the space.", "Our own script averages the atoms' charges, and gives any maximum of the density on a bond between two like atoms of a non-metal or metalloid to those atoms.", "The remaining notes are on the crystal's structure and ground state.", "The gap in r²SCAN is typically 20 to 30% too narrow, by our tests."], "values": {"mean_charges_e": {"Na": 0.86, "Ca": 1.5, "S": -1.07}, "charges_of_unlike_sites_e": {"S1": -1.54, "S2": -0.84, "S3": -0.83}, "mean_basin_volumes_Å3": {"Na": 10.2, "Ca": 13.8, "S": 35.7}}, "structure": {"cell": {"a": 4.112, "b": 8.321, "c": 8.399, "alpha": 86.95, "beta": 85.3, "gamma": 83.71}, "sites": [["Na", "1a", 0, 0, 0], ["Na", "1c", 0, 0.5, 0], ["Na", "2i", 0.3687, 0.1801, 0.2926], ["Ca", "2i", 0.2455, 0.6263, 0.3508], ["S", "2i", 0.1853, 0.6054, 0.679], ["S", "2i", 0.3201, 0.1362, 0.7219], ["S", "2i", 0.4691, 0.2308, 0.9329]], "relaxed_in": "r²SCAN", "starting_structure": "a calculated one from the Alexandria database"}, "ground_state": {"method": "r²SCAN", "program": "our DFT code", "energy_above_hull_meV_per_atom": 79, "magnetic_order": "none"}, "run_times": {"this_property": ["Our DFT code, r²SCAN single point with Bader charges (12 atoms, 144 k-points): 6 s on 16 vCPUs (AMD EPYC)."]}}